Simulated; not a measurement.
{"material": "amorphous Hf₅₇W₃₈La₅ oxide", "nominal_atomic_percent": {"Hf": 16.99, "La": 1.49, "O": 70.19, "W": 11.33}, "how_its_cells_were_made": "The learned potential PET-MAD-S 1.6 cooled 6 melts of about 100 atoms (starting temperature 4300 to 4500 K) at 94 to 99 K/ps, with its pressure corrected to DFT's, to 45% of their starting temperature, and then to 300 K in a few ps. VASP, in r²SCAN+rVV10 without spin, then relaxed each glass's atoms and volume at 0 K. Springs kept the hot anions from pairing. So fast a quench leaves more disorder than a real glass has, and the composition may really crystallise or unmix.", "cell": "Number 6 of 6. One cell's values scatter about the glass's.", "atoms_in_the_cell": {"Hf": 17, "La": 2, "O": 70, "W": 11}, "structure": {"method": "A learned potential's quench, last relaxed in r²SCAN+rVV10 by our DFT code.", "cubic_cell_side_angstrom": 11.261, "positions_angstrom": {"Hf": [[11.05, 7.95, 10.48], [5.09, 2.69, 2.94], [1.58, 1.27, 3.37], [8.07, 8.19, 1.96], [5.21, 6.0, 1.37], [2.74, 3.11, 0.54], [4.27, 10.33, 7.88], [6.99, 8.72, 7.72], [10.78, 4.96, 0.1], [7.99, 2.24, 9.17], [5.14, 7.57, 4.31], [7.74, 5.83, 10.08], [10.56, 1.71, 0.58], [4.78, 4.18, 9.29], [5.82, 8.78, 10.93], [10.79, 1.59, 5.91], [8.78, 10.25, 10.67]], "La": [[2.43, 4.68, 5.01], [2.37, 7.93, 1.92]], "O": [[3.65, 8.86, 3.78], [6.51, 2.52, 4.62], [10.83, 4.79, 2.2], [7.01, 7.12, 0.42], [1.57, 6.59, 6.38], [7.28, 9.67, 0.88], [9.63, 8.66, 0.52], [0.51, 4.54, 9.57], [10.74, 5.13, 5.05], [6.13, 4.38, 2.16], [2.91, 2.4, 2.45], [6.04, 2.59, 9.69], [0.5, 0.61, 1.86], [7.23, 0.63, 10.58], [4.96, 0.64, 3.31], [2.38, 3.79, 7.29], [0.15, 9.03, 6.76], [1.34, 9.4, 11.18], [9.43, 0.02, 1.21], [10.9, 0.28, 4.18], [0.72, 3.21, 0.54], [2.55, 0.76, 0.05], [7.3, 5.05, 6.03], [10.24, 9.37, 9.27], [3.18, 8.8, 6.9], [7.05, 2.12, 2.01], [11.0, 0.18, 10.49], [8.25, 4.35, 3.67], [9.52, 2.54, 10.42], [5.04, 8.88, 9.07], [9.41, 7.1, 3.13], [4.0, 6.44, 2.99], [1.16, 6.62, 3.54], [11.03, 2.91, 7.46], [7.56, 8.97, 9.69], [4.5, 0.63, 9.22], [0.63, 6.56, 0.48], [9.21, 0.17, 6.19], [9.37, 2.77, 5.16], [8.58, 4.74, 0.65], [7.72, 2.38, 7.15], [4.01, 0.0, 6.0], [2.28, 10.37, 8.83], [8.92, 0.18, 8.78], [9.76, 6.37, 10.19], [5.53, 4.03, 7.4], [4.46, 6.01, 5.62], [3.56, 4.79, 0.96], [1.1, 2.41, 4.92], [4.37, 7.75, 0.59], [5.02, 10.63, 0.21], [1.39, 1.61, 9.19], [0.24, 9.26, 2.57], [2.51, 10.95, 3.8], [5.79, 9.59, 4.57], [4.72, 2.17, 0.66], [8.82, 9.0, 7.04], [4.41, 6.02, 8.32], [4.18, 3.6, 4.34], [6.93, 6.62, 8.36], [0.17, 0.2, 7.29], [1.24, 7.61, 8.99], [5.79, 5.2, 10.64], [6.2, 7.56, 6.19], [8.87, 9.7, 3.23], [6.14, 10.4, 7.31], [6.48, 7.31, 2.88], [9.58, 2.6, 2.07], [3.04, 3.45, 9.81], [8.03, 4.21, 9.13]], "W": [[1.21, 3.25, 8.52], [5.41, 0.96, 10.73], [10.75, 5.97, 3.54], [8.04, 3.61, 2.08], [10.35, 10.56, 2.73], [5.65, 5.84, 7.02], [9.9, 10.43, 7.52], [7.71, 3.32, 5.61], [4.32, 10.62, 4.37], [1.56, 8.07, 7.29], [1.51, 11.02, 10.31]]}}, "density": {"method": "The volume that VASP's r²SCAN+rVV10 gave after the learned potential's quench.", "known_error": "It was 4% from the measured density (root mean square) in 45 oxide glasses and dense films.", "g_per_cm3": 7.5}, "thermal_conductivity": {"method": "Calculated by the harmonic theory of Allen and Feldman, in r²SCAN+rVV10 without spin, by our plane-wave PAW DFT code. That relaxed the cell's atoms again at its volume, to 0.003 eV/Å, and found its force constants by perturbation theory, at 500 eV and Γ. They were interpolated to 4×4×4 wavevectors, with the long-ranged forces of the Born charges. A mode's diffusivity sums its couplings to the others by the heat flux, and we gave that sum's delta function a Gaussian's standard deviation of 1.1 meV, which is four spacings of the lower half of the modes. The modes have Bose–Einstein statistics, and the structure is frozen at every temperature. Anharmonicity, the long free paths of sound waves, any electrons' heat and a film's interfaces are left out.", "known_error": "It usually reads low, and it failed its check on films. For about 55 bulk oxide glasses at room temperature, it gave a median 0.8 of the measured value, and 0.65 to 1.1 for eight in ten. About a quarter of those were measured as diffusivities, which we multiplied by our own heat capacities. For 19 oxide and nitride films the median was 0.8 too, but that range was 0.5 to 1.6, and it predicted the changes between one laboratory's films no better than assuming none. In–Zn and In–Ga–Zn oxides read 0.45 to 0.75, and no oxide of Hf or Zr could be checked. Other temperatures are nearly unchecked, and the cold values can be much lower still, as Si₃N₄'s was at 100 K.", "at_300_k_w_per_m_k": 0.569, "along_x_y_and_z_at_300_k_w_per_m_k": [0.548, 0.615, 0.543], "by_temperature_w_per_m_k": {"100 K": 0.315, "150 K": 0.409, "200 K": 0.478, "250 K": 0.53, "300 K": 0.569, "400 K": 0.621, "500 K": 0.651, "600 K": 0.67}}, "dielectric_response": {"method": "Perturbation theory in r²SCAN+rVV10 by our DFT code, on a shifted 2×2×2 mesh, with the ions' part from the harmonic modes at Γ. One soft mode can dominate that part in a cell.", "known_error": "These weren't themselves checked against measurements. In 356 oxide cells both constants were a median 2% above those of a method in VASP, whose static constant erred by about 25% against measured oxides. That one was 1.6 to 1.8 times too high for five of nine films with much La or Zr, and only 0.4 to 0.6 of the four highest measured constants, those of Nb₂O₅, SrTa₂O₆, LaLuO₃ and a bismuth borate.", "electronic_dielectric_constant": 3.94, "static_dielectric_constant": 14.5, "mean_born_charges_e": {"Hf": 5.11, "La": 4.77, "O": -2.22, "W": 5.36}}, "run_times": ["r²SCAN+rVV10 relaxation, perturbation theory with a field and Allen–Feldman sums in our DFT code (100 atoms): 887 s on 16 vCPUs (Intel Xeon)."]}